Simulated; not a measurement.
{"material": "amorphous SiO₂/largely crystalline HfO₂ with an oxide layer of 75% Ra and 25% Dy", "family": "dipole layers between amorphous silica and largely crystalline hafnia", "design": {"dopant": "Ra", "codopant": "Dy", "share": 25}, "added_cations_1e14_per_cm2": {"Dy": 1.81, "Ra": 5.44}, "method": "Learned potentials made this structure. NEP89 quenched the two films, and PET-MAD relaxed them, and then, with every mass set to 25 u, melted the middle of the stack at 5000 K, held it at 3200 K for 4.5 ps, cooled it to 1400 K in 9 ps and then to 100 K, and relaxed it. r²SCAN in our DFT code at 500 eV (PAW, Γ point, dipole correction) then relaxed it for up to 12 steps, towards 0.12 eV/Å. Atoms tagged 0 stayed where the potentials put them, and those tagged 2 moved as one body. The undoped stacks' and crystalline oxides' values were calculated beforehand in our DFT code, with the same PAW files. A threshold shift is the vacuum step of a blank, which is the same stack with a layer of HfO₂, less this stack's. The learned potential is poor for open 4f shells, so it melted Y in place of Dy, and only the DFT relaxation tells the two apart. There Dy is trivalent, with its 4f electrons held in the core, so their levels are left out of the gap.", "check_against_measurements": "This method missed its check: for six elements, differences between mean shifts were 0.32 V off, where 0.25 was allowed and predicting no change gives 0.44. That supports a large change's direction, and not its size. The other quantities are unchecked. Measured with Dy alone, in other stacks: about −0.25 V from a 1 nm cap, of which an unknown share reached the interface (Van Elshocht et al., Journal of Vacuum Science and Technology B 27, 209, 2009). No measured shift was compared for Ra.", "limits": "There is no silicon channel, gate metal or fixed charge, and the layer was put at the interface by hand. The potentials have no explicit long-range electrostatics. PET-MAD's energies favour large dipoles more than r²SCAN's do, so it probably exaggerates differences between layers. The slab's free faces can set its gap. The melt's height is fixed by an assumed volume for each oxide, which the added thickness mostly repeats.", "note": "This is one small glass. Its step scatters from glass to glass by 0.6 to 1.2 V, depending on the layer, so only the mean of many is a prediction. A state's shares are as our DFT code divides it among the atoms, and another division would give other shares.", "caution": "Some of these results are doubtful; see the notes after them.", "zero_of_the_shifts": "The blank only adds HfO₂ to HfO₂, which should shift nothing, yet its vacuum step lies 0.26 ± 0.05 V from that of the stack with no layer, for an unknown cause. So the zero of these shifts is unsure by about that much, and those from the blank were mostly more negative than the measured ones.", "threshold_shift_of_all_cells_V": {"mean": -1.025, "standard_error": 0.08, "cells": 124, "mean_from_the_stack_with_no_layer": -0.768}, "r2SCAN": {"vacuum_step_hafnia_less_silica_eV": -0.631, "slab_gap_eV": 4.249, "highest_filled_state_shares": {"Si": 0.0, "O": 0.96, "Hf": 0.04, "Dy": 0.0, "Ra": 0.0}, "lowest_empty_state_shares": {"Si": 0.17, "O": 0.66, "Hf": 0.06, "Dy": 0.04, "Ra": 0.07}, "threshold_shift_V": -0.774, "largest_force_left_eV_per_angstrom": 0.105, "dopants": {"Dy": {"effective_coordination_number": 4.49, "oxygen_bond_angstrom": 2.251, "share_of_its_oxygens_on_Si": 0.6, "share_of_its_oxygens_on_Hf": 0.5}, "Ra": {"effective_coordination_number": 7.3, "oxygen_bond_angstrom": 2.879, "share_of_its_oxygens_on_Si": 0.3, "share_of_its_oxygens_on_Hf": 0.8}}, "Si_O_Si_bridges": 43, "oxygens_on_one_Si": 10, "O_O_bonds": 0}, "structure_from_the_learned_potentials": {"cell_angstrom": [10.5, 10.5, 30.0], "elements": "Si O Si O O Si Si O Si O O O O Si O Si O O O O Si O Si O O Si Si Si O O O O Si O O Si O O O Si O O O Si O Si O O O O O O O Si Si O O O O O O O Si Si Si O Si O O Si O O O Hf O O O Hf Hf O Hf O O O O O O O O O O Hf O O O Hf O O O Hf O O O O O Hf O O O Hf O Hf O Hf Hf O Hf O O O O O Hf Hf O Hf Hf O O O Hf O Hf Hf O O Hf O O O Hf O Hf Hf O O O Dy O Dy Ra Ra Ra O O Ra O O Ra O Ra", "tags": "00001100011011111111101000011110101011010100110101001100111000000000110012211121221212212221111111212211222122122122121112221111221221122122211111111111111111111", "positions_angstrom": [[4.75, 7.036, 8.792], [2.42, 5.132, 6.046], [0.911, 1.338, 6.311], [9.968, 1.146, 5.542], [6.634, 7.455, 13.186], [7.42, 5.658, 9.512], [4.015, 5.354, 6.424], [6.361, 6.863, 9.002], [9.177, 10.267, 5.975], [10.065, 7.828, 9.797], [5.785, 9.497, 11.732], [8.077, 5.046, 8.145], [2.622, 4.192, 10.762], [4.574, 9.48, 10.618], [6.807, 4.242, 10.184], [9.86, 8.127, 11.372], [3.686, 4.732, 13.22], [8.473, 8.821, 11.764], [4.745, 0.262, 9.621], [1.773, 9.154, 9.51], [1.584, 4.763, 9.598], [4.184, 5.686, 8.033], [1.655, 10.042, 10.866], [8.884, 2.545, 8.257], [4.571, 6.675, 5.636], [6.017, 2.934, 6.399], [1.333, 4.062, 6.64], [7.091, 8.886, 12.641], [0.634, 9.165, 11.808], [1.089, 4.761, 12.851], [3.195, 9.91, 11.479], [9.097, 10.41, 7.615], [10.014, 1.368, 11.209], [2.568, 8.235, 5.655], [0.548, 1.584, 15.091], [8.727, 3.839, 7.284], [1.161, 1.103, 10.915], [6.88, 1.542, 9.994], [7.56, 3.459, 6.194], [10.244, 5.236, 12.003], [10.188, 4.301, 6.646], [8.838, 10.236, 16.123], [1.618, 2.688, 5.805], [0.97, 7.788, 9.008], [1.771, 6.38, 9.244], [2.08, 1.748, 14.448], [4.386, 8.223, 7.732], [2.327, 2.493, 12.988], [6.209, 0.022, 7.651], [9.523, 0.476, 9.945], [0.701, 8.116, 7.473], [10.209, 9.089, 5.454], [0.154, 4.777, 10.435], [2.464, 4.043, 12.406], [6.171, 10.5, 6.021], [0.667, 1.459, 7.911], [8.142, 6.207, 10.826], [6.761, 2.942, 12.3], [4.327, 7.9, 10.171], [5.818, 1.536, 5.559], [7.659, 10.104, 5.445], [1.819, 3.884, 8.161], [4.148, 8.184, 6.109], [5.887, 1.155, 8.76], [1.2, 8.951, 6.169], [4.926, 4.071, 6.006], [9.696, 1.158, 8.501], [5.078, 9.391, 5.52], [9.065, 2.69, 10.984], [7.41, 2.839, 10.837], [1.77, 10.483, 6.181], [5.759, 2.565, 7.97], [9.355, 0.351, 20.259], [4.276, 2.452, 24.131], [0.276, 9.456, 22.542], [7.138, 3.811, 20.764], [3.64, 7.28, 18.826], [7.761, 9.389, 20.322], [6.942, 7.702, 23.028], [3.046, 2.648, 15.474], [4.279, 5.951, 24.13], [3.133, 0.703, 24.553], [1.589, 0.641, 20.907], [5.575, 7.701, 24.5], [4.771, 3.956, 16.978], [0.278, 5.954, 22.542], [5.527, 9.455, 22.544], [9.045, 4.719, 12.924], [0.324, 4.202, 24.497], [8.052, 2.452, 22.739], [8.055, 5.953, 22.737], [3.949, 4.753, 15.301], [6.817, 9.493, 18.544], [7.851, 4.676, 17.294], [1.748, 2.255, 18.022], [5.153, 3.165, 20.507], [8.169, 2.426, 15.175], [1.378, 9.538, 18.678], [8.383, 4.202, 24.55], [2.675, 6.028, 20.177], [5.524, 2.454, 22.544], [3.135, 7.703, 24.552], [9.795, 0.876, 12.686], [1.699, 7.729, 20.904], [0.273, 2.451, 22.54], [9.528, 2.451, 24.127], [3.132, 4.203, 24.555], [9.375, 8.276, 19.862], [5.574, 4.201, 24.5], [9.531, 9.451, 24.131], [3.666, 0.27, 17.465], [9.528, 5.951, 24.128], [0.326, 0.703, 24.499], [8.243, 2.118, 19.999], [1.691, 4.203, 23.026], [2.805, 9.453, 22.74], [7.293, 0.362, 17.181], [5.527, 5.952, 22.543], [4.255, 6.592, 16.091], [6.911, 7.727, 20.899], [1.753, 4.268, 20.872], [8.385, 0.704, 24.555], [4.278, 9.453, 24.129], [6.941, 0.702, 23.029], [6.885, 0.738, 20.889], [0.422, 9.445, 20.338], [8.994, 0.828, 14.469], [9.973, 3.085, 19.735], [2.802, 2.453, 22.742], [2.806, 5.951, 22.74], [3.918, 2.169, 17.716], [5.575, 0.704, 24.502], [1.691, 0.702, 23.025], [2.498, 6.886, 17.124], [3.508, 2.173, 19.816], [8.053, 9.453, 22.746], [1.693, 7.702, 23.026], [2.061, 5.359, 15.846], [8.384, 7.7, 24.554], [0.326, 7.704, 24.498], [6.941, 4.202, 23.026], [1.47, 5.825, 18.602], [6.748, 3.439, 16.307], [1.39, 2.446, 20.019], [4.389, 4.911, 20.061], [2.625, 0.228, 14.454], [5.772, 2.388, 18.812], [1.645, 10.429, 16.788], [8.225, 1.806, 18.042], [7.027, 5.277, 12.703], [4.034, 9.803, 20.042], [2.672, 8.039, 13.644], [5.209, 1.296, 13.507], [5.88, 1.463, 16.284], [10.387, 6.863, 12.233], [10.428, 3.926, 16.518], [6.018, 4.448, 14.737], [1.767, 8.351, 16.074], [6.074, 6.393, 18.399], [7.386, 10.144, 13.695], [9.508, 5.693, 20.295]]}, "structure_after_r2SCAN": {"cell_angstrom": [10.5, 10.5, 30.0], "elements": "Si O Si O O Si Si O Si O O O O Si O Si O O O O Si O Si O O Si Si Si O O O O Si O O Si O O O Si O O O Si O Si O O O O O O O Si Si O O O O O O O Si Si Si O Si O O Si O O O Hf O O O Hf Hf O Hf O O O O O O O O O O Hf O O O Hf O O O Hf O O O O O Hf O O O Hf O Hf O Hf Hf O Hf O O O O O Hf Hf O Hf Hf O O O Hf O Hf Hf O O Hf O O O Hf O Hf Hf O O O Dy O Dy Ra Ra Ra O O Ra O O Ra O Ra", "tags": "00001100011011111111101000011110101011010100110101001100111000000000110012211121221212212221111111212211222122122122121112221111221221122122211111111111111111111", "positions_angstrom": [[4.75, 7.036, 8.792], [2.42, 5.132, 6.046], [0.911, 1.338, 6.311], [9.968, 1.146, 5.542], [6.746, 7.397, 13.232], [7.396, 5.622, 9.524], [4.015, 5.354, 6.424], [6.361, 6.863, 9.002], [9.177, 10.267, 5.975], [10.055, 7.817, 9.776], [5.791, 9.449, 11.774], [8.077, 5.046, 8.145], [2.695, 4.192, 10.661], [4.597, 9.462, 10.648], [6.768, 4.181, 10.081], [9.839, 8.157, 11.344], [3.816, 4.702, 13.074], [8.448, 8.83, 11.734], [4.771, 0.236, 9.628], [1.779, 9.149, 9.492], [1.605, 4.77, 9.576], [4.184, 5.686, 8.033], [1.676, 10.04, 10.856], [8.884, 2.545, 8.257], [4.571, 6.675, 5.636], [6.017, 2.934, 6.399], [1.333, 4.062, 6.64], [7.111, 8.853, 12.689], [0.625, 9.167, 11.761], [1.259, 4.949, 12.708], [3.206, 9.882, 11.47], [9.097, 10.41, 7.615], [10.023, 1.366, 11.158], [2.568, 8.235, 5.655], [0.504, 1.692, 14.888], [8.727, 3.839, 7.284], [1.168, 1.096, 10.868], [6.9, 1.529, 9.976], [7.56, 3.459, 6.194], [10.3, 5.262, 11.981], [10.188, 4.301, 6.646], [9.159, 10.218, 16.026], [1.618, 2.688, 5.805], [0.97, 7.788, 9.008], [1.787, 6.39, 9.229], [2.046, 1.742, 14.282], [4.386, 8.223, 7.732], [2.297, 2.539, 12.845], [6.209, 0.022, 7.651], [9.521, 0.454, 9.919], [0.701, 8.116, 7.473], [10.209, 9.089, 5.454], [0.182, 4.783, 10.407], [2.55, 4.068, 12.305], [6.171, 10.5, 6.021], [0.667, 1.459, 7.911], [8.147, 6.104, 10.843], [6.86, 2.96, 12.278], [4.327, 7.888, 10.168], [5.818, 1.536, 5.559], [7.659, 10.104, 5.445], [1.819, 3.884, 8.161], [4.148, 8.184, 6.109], [5.887, 1.155, 8.76], [1.2, 8.951, 6.169], [4.926, 4.071, 6.006], [9.696, 1.158, 8.501], [5.078, 9.391, 5.52], [9.103, 2.703, 10.908], [7.437, 2.848, 10.791], [1.77, 10.483, 6.181], [5.759, 2.565, 7.97], [9.274, 0.152, 20.042], [4.146, 2.238, 23.803], [0.145, 9.242, 22.215], [7.047, 3.606, 20.501], [3.486, 7.137, 18.579], [7.681, 9.206, 19.982], [6.812, 7.488, 22.7], [3.067, 2.574, 15.298], [4.148, 5.737, 23.802], [3.002, 0.489, 24.225], [1.494, 0.414, 20.571], [5.445, 7.487, 24.173], [4.623, 3.934, 16.861], [0.148, 5.74, 22.214], [5.396, 9.241, 22.216], [9.187, 4.666, 12.956], [0.193, 3.988, 24.17], [7.922, 2.238, 22.411], [7.924, 5.739, 22.41], [3.977, 4.745, 15.18], [6.823, 9.32, 18.146], [7.782, 4.551, 17.374], [1.646, 2.114, 17.745], [5.044, 3.085, 20.151], [8.024, 2.232, 15.254], [1.272, 9.222, 18.32], [8.252, 3.988, 24.222], [2.521, 5.855, 19.858], [5.393, 2.24, 22.216], [3.004, 7.489, 24.224], [9.734, 0.817, 12.586], [1.58, 7.552, 20.602], [0.142, 2.237, 22.212], [9.397, 2.237, 23.799], [3.001, 3.989, 24.227], [9.276, 8.102, 19.499], [5.443, 3.987, 24.172], [9.4, 9.237, 23.803], [3.451, 0.093, 17.183], [9.397, 5.737, 23.8], [0.196, 0.489, 24.172], [8.234, 1.925, 19.853], [1.561, 3.989, 22.699], [2.674, 9.239, 22.412], [7.327, 0.189, 16.817], [5.396, 5.738, 22.215], [4.162, 6.625, 15.856], [6.791, 7.566, 20.557], [1.673, 4.062, 20.555], [8.254, 0.49, 24.227], [4.148, 9.239, 23.801], [6.811, 0.488, 22.701], [6.767, 0.53, 20.557], [0.345, 9.206, 19.997], [9.073, 0.863, 14.414], [9.925, 2.873, 19.417], [2.671, 2.239, 22.414], [2.675, 5.737, 22.413], [3.787, 1.98, 17.383], [5.444, 0.49, 24.174], [1.56, 0.488, 22.698], [2.354, 6.847, 16.876], [3.462, 1.968, 19.519], [7.923, 9.239, 22.419], [1.562, 7.488, 22.698], [2.04, 5.279, 15.638], [8.254, 7.486, 24.226], [0.195, 7.49, 24.171], [6.81, 3.988, 22.698], [1.298, 5.7, 18.293], [6.635, 3.255, 16.52], [1.346, 2.246, 19.729], [4.272, 4.807, 19.763], [2.496, 0.206, 14.264], [5.656, 2.448, 18.42], [1.422, 10.263, 16.466], [7.976, 1.627, 17.903], [7.122, 5.186, 12.886], [3.922, 9.608, 19.735], [2.481, 7.719, 13.404], [5.205, 1.315, 13.471], [5.742, 1.25, 16.163], [10.348, 6.892, 12.213], [10.403, 3.853, 16.518], [6.071, 4.344, 14.789], [1.595, 8.236, 15.731], [5.95, 6.459, 18.036], [7.393, 10.068, 13.789], [9.228, 5.512, 19.919]]}, "notes_on_the_results": {"known_limit": "Where our DFT code holds a lanthanide's 4f shell in the core, it uses pslibrary's PAW files with an added f projector. That projector was set by agreement with VASP, so a repeat in VASP isn't wholly independent. "}, "run_times": ["melt and quench of 2 cells with the learned potential PET-MAD, 64 runs (161 atoms): 2,037 to 5,938 s each on 4 vCPUs (AMD EPYC, Intel Xeon).", "r²SCAN relaxation in our DFT code, 127 runs (161 atoms): 320 to 2,757 s each on 16 vCPUs (AMD EPYC, Intel Xeon).", "HSE06 single point in our DFT code, 4 runs (161 atoms): 553 to 1,303 s each on 16 vCPUs (AMD EPYC, Intel Xeon)."]}